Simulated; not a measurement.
{"formula": "RbVS3", "space_group": "Cmc2_1", "property": "relaxed structure and formation energy", "method": {"name": "r²SCAN+rVV10", "program": "dft"}, "notes": ["A learned potential took the relaxation's first steps, and DFT finished it. No distortion of lower symmetry was looked for, except any that an order of spins or orbitals brings, so the crystal may be unstable against one.", "The hull is built from a list of measured and predicted phases of these elements, in the same method. Most of those were relaxed by a learned potential and then loosely by DFT, which in a few left the potential's cell as it was.", "In our tests the cohesive energies of 22 transition metals missed by 0.4 eV per atom on average, and a compound carries its elements' errors in proportion.", "A label such as S1 counts that element's sites, in the structure's order.", "The formation energy is relative to bcc Rb, bcc V and orthorhombic S₈.", "Our list of phases has no other structure of this formula, so none was compared."], "caution": "Some of these results are doubtful; see the notes after them.", "structure": {"cell": {"a": 6.931, "b": 12.344, "c": 5.811}, "sites": [["Rb", "4a", 0, 0.178, 0], ["V", "4a", 0, 0.4631, 0.3517], ["S", "4a", 0, 0.3079, 0.4945], ["S", "8b", 0.2285, 0.4491, 0.0397]], "relaxed_in": "r²SCAN+rVV10", "before_relaxation": {"source": "a calculated one from the Open Quantum Materials Database", "space_group": "Cmc2_1", "cell": {"a": 7.214, "b": 12.777, "c": 5.988}, "sites": [["Rb", "4a", 0, 0.1881, 0], ["V", "4a", 0, 0.4588, 0.4235], ["S", "4a", 0, 0.297, 0.4984], ["S", "8b", 0.223, 0.4689, 0.1206]]}}, "values": {"formation_energy_eV_per_atom": -1.142, "energy_above_hull_meV_per_atom": 37, "cohesive_energy_eV_per_atom": 4.14, "band_gap_eV": 0.77, "gap_is_direct": false, "least_direct_gap_eV": 0.79, "density_g_per_cm3": 3.11, "volume_Å3_per_atom": 24.86, "magnetic_order": "none", "dimensions_of_bonding": 3, "is_polar": true, "nearest_neighbours_Å": {"V–S": 2.09, "Rb–S": 3.29}, "neighbours": {"Rb": "12 S at 3.29 to 3.98 Å and 3 V (2 at 3.97 and 1 at 4.07 Å) [distorted RbS₁₂ anticuboctahedron]", "V": "5 S (1 at 2.09, 2 at 2.21 and 2 at 2.41 Å) and 2 V at 3.05 Å [VS₅ square pyramid]", "S1": "1 V at 2.09 Å and 4 Rb (1 at 3.29, 1 at 3.35 and 2 at 3.47 Å)", "S2": "2 V at 2.21 and 2.41 Å (82° apart) and 4 Rb at 3.40 to 3.98 Å"}, "lowest_mixture_of_other_formulas": [{"formula": "Rb3VS4", "space_group": "Pnma", "share_of_atoms": 0.533, "formation_energy_eV_per_atom": -1.405, "structure_is_from": "the Materials Project"}, {"formula": "VS4", "space_group": "C2/c", "share_of_atoms": 0.25, "formation_energy_eV_per_atom": -0.661, "structure_is_from": "the Materials Project"}, {"formula": "V5S8", "space_group": "C2/m", "share_of_atoms": 0.217, "formation_energy_eV_per_atom": -1.218, "structure_is_from": "the Materials Project"}], "energy_above_that_mixture_meV_per_atom": 37}, "notes_on_the_results": {"notes": ["The crystal's relaxation moved far from the starting structure.", "Through its 5 S, V shares edges with 2 V. That count leaves out Rb.", "No lower state came from starting with parallel or opposed spins.", "The band gap is indirect, from Γ to the zone-boundary point k = (0, 1, 0). The least direct gap lies at Γ. Here k is in the reciprocal axes of the conventional cell.", "At its size, the gap in r²SCAN+rVV10 is typically 20 to 40% too narrow, by our tests, and can be under half the real one."], "on_the_method": {"known_error": "On compounds with a large volume per atom in our tests, it missed measured formation enthalpies by 0.06 eV per atom and volumes by 1.7% on average. Its competing phases and elements may have used any of our builds. Put on one zero, their energies agreed within 0.13 meV per atom in nine of ten, but about one magnetic run in fifty ended in another state."}}, "run_times": {"relaxation_and_ground_state": ["The learned potential PET-OMat, first guess at the structure, which DFT may not use (10 atoms): 11 s on 4 vCPUs (AMD EPYC).", "r²SCAN+rVV10 single point, 6 runs (10 atoms): from 10 s (48 k-points, light settings) to 24 s (192 k-points) on 4 vCPUs (Intel Xeon), summing to 1.8 min.", "r²SCAN+rVV10 relaxation (10 atoms, 72 k-points, 9 steps): 16 s on 16 vCPUs (Intel Xeon).", "r²SCAN+rVV10 single point with band energies (10 atoms, 96 k-points, bands at 114 k-points): 6 s on 16 vCPUs (AMD EPYC).", "r²SCAN+rVV10 single point with band energies (10 atoms, 96 k-points, bands at 11 k-points): 21 s on 4 vCPUs (Intel Xeon).", "Together these used 15 vCPU-minutes."]}}